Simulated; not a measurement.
{"formula": "CaAg2MnBr6", "space_group": "R-3", "property": "effective masses", "method": {"name": "r²SCAN+U+rVV10 without spin–orbit coupling or phonons, as the bare bands' conductivity masses, averaged over each edge's carriers at 300 K", "program": "The DFT code and BoltzTraP2 26.3.1"}, "notes": ["A carrier's mass is the harmonic mean over directions.", "The distance to the next band is the least at one k-point, among the states within 0.1 eV of the edge.", "The masses are averaged over magnetic domains.", "The moments are held in their order, which a real crystal may have lost at 300 K. Another order, even of nearly the same energy, can halve or double a heavy mass.", "These masses can depend strongly on the U, and with the same U two codes differed by a quarter in one of our tests. Real carriers in such a crystal may hop as small polarons, which are left out.", "The remaining notes are on the crystal's structure and ground state.", "In our tests on five chlorides and bromides, the gap in r²SCAN with a U was up to 1.5 eV too narrow.", "r²SCAN+U+rVV10 can choose the wrong magnetic order, or give one to a crystal that really has none."], "caution": "Some of these results are doubtful; see the notes after them.", "values": {"electron_mass_mₑ": 0.32, "electron_masses_by_direction_mₑ": {"in the ab plane": 0.3, "along c": 0.38}, "electron_density_of_states_mass_mₑ": 0.32, "effective_density_of_conduction_states_at_300_K_per_cm3": 4.5e+18, "distance_to_the_next_conduction_band_of_its_spin_eV": 0.49, "hole_mass_mₑ": 5.3, "hole_masses_by_direction_mₑ": {"in the ab plane": 4.0, "along c": 16}, "hole_density_of_states_mass_mₑ": 11, "effective_density_of_valence_states_at_300_K_per_cm3": 9.5e+20, "distance_to_the_next_valence_band_of_its_spin_eV": 0.0}, "structure": {"cell": {"a": 6.983, "c": 19.555}, "sites": [["Ag", "6c", 0, 0, 0.1811], ["Ca", "3a", 0, 0, 0], ["Mn", "3b", 0, 0, 0.5], ["Br", "18f", 0.0129, 0.3593, 0.247]], "relaxed_in": "r²SCAN+U+rVV10 (U = 1.7 eV on Mn)", "starting_structure": "a calculated one from the Alexandria database"}, "ground_state": {"method": "r²SCAN+U+rVV10", "program": "dft", "energy_above_hull_meV_per_atom": 33, "magnetic_order": "antiferromagnetic", "kind_of_order_is_decided_in_this_method": false}, "notes_on_the_results": {"notes": ["Two bands of one spin meet at the valence top, to within 5 meV.", "The magnetic cell is twice as large as the crystal's primitive cell. That folds the bands, so the next band can be the same one, brought from another wavevector.", "A check of the slopes at some points suggests that the interpolation makes the holes about 9% too heavy.", "The remaining notes are on the crystal's structure and ground state.", "The magnetic order is undecided, since the lowest states are too close to rank with confidence.", "The gap depends on the order: in r²SCAN+U+rVV10 and on the same k-points, another state, with a net moment of 5.0 μB per formula unit, has a gap that is 0.12 eV narrower."], "on_the_method": {"known_error": "We have no test on magnets or on bands as narrow as its holes', whose masses depend strongly on the functional and the U, and whose real carriers often hop as small polarons."}}, "run_times": {"this_property": ["r²SCAN+U+rVV10 single point with band energies, 5 runs (20 atoms, 100 k-points, spin-polarised): from 58 s (bands at 56 k-points) to 2.5 min (bands at 305 k-points) on 16 vCPUs (Intel Xeon), summing to 9.5 min.", "BoltzTraP2, band interpolation and Boltzmann transport (20 atoms, 18 bands, 596 irreducible k-points): 11 s on 4 vCPUs (AMD EPYC).", "Together these used 2.6 vCPU-hours."]}}